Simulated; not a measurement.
{"formula": "La4Cu4O4Se3S", "space_group": "P4mm", "property": "piezoelectric response", "method": {"name": "r²SCAN, from the Berry phases and stresses of strained cells, the Born charges and the vibrations at Γ, at 0 K", "program": "dft", "known_error": "In our tests of r²SCAN on three crystals like wurtzite, d₃₃ was 2 to 20% from the measured one, and a soft crystal's coefficients, or those whose electrons' and atoms' parts largely cancel, can be much further off."}, "notes": ["The coefficients are the independent ones of one domain, in Voigt's notation, with x along a and y in the plane of a and b. e is for a held strain, and d for a free crystal. Both change sign in the inverted crystal.", "The remaining notes are on the crystal's structure and ground state.", "r²SCAN puts Cu's and Ag's filled d levels too high, so such a compound's gap is typically 0.6 to 1.1 eV too narrow, and can close."], "caution": "Some of these results are doubtful; see the notes after them.", "structure": {"cell": {"a": 5.717, "c": 8.737}, "sites": [["La", "1a", 0, 0, 0.0003], ["La", "1b", 0.5, 0.5, 0.0017], ["La", "2c", 0.5, 0, 0.2855], ["Cu", "4d", 0.2642, 0.2642, 0.634], ["O", "4d", 0.2501, 0.2501, 0.1433], ["Se", "1a", 0, 0, 0.4802], ["Se", "2c", 0.5, 0, 0.806], ["S", "1b", 0.5, 0.5, 0.4736]], "relaxed_in": "r²SCAN", "starting_structure": "a calculated one from the Materials Project"}, "values": {"largest_longitudinal_e_C_per_m2": 0.1, "largest_longitudinal_d_pC_per_N": 1.1, "largest_shear_d_pC_per_N": 2.4, "size_of_hydrostatic_d_pC_per_N": 0.7, "largest_longitudinal_g_mV_m_per_N": 6.6, "largest_thickness_coupling_k2_percent": 0.0, "largest_shear_thickness_coupling_k2_percent": 0.1, "largest_clamped_film_e31f_C_per_m2": 0.06, "largest_harvesting_figure_GPa": 0.02, "e_C_per_m2": {"e15": -0.08, "e31": -0.03, "e33": -0.07}, "d_pC_per_N": {"d15": -2.4, "d31": 0.0, "d33": -0.8}, "elastic_constants_GPa": {"C11": 153, "C12": 65.2, "C13": 57.9, "C33": 103, "C44": 34.7, "C66": 62.5}}, "ground_state": {"method": "r²SCAN", "program": "dft", "energy_above_hull_meV_per_atom": 0, "magnetic_order": "none"}, "notes_on_the_results": {"notes": ["The longitudinal e is largest in size along any direction 43° from c, at −0.10 C/m². Of that, −0.03 comes from the electrons with the atoms held, and −0.07 from the atoms' shifts, to which the vibration at 114 cm⁻¹ (40% La, 39% Se and 19% Cu, by kinetic energy) gives −0.23.", "A plate's most nearly longitudinal thickness vibration has a coupling k² of under 0.1%, however the plate is cut. A shear thickness vibration's k² is up to 0.1%, with the normal along any direction normal to c. Its motion is along (x, y, z) = (0.00, 0.00, 1.00) if the normal lies along x, with an e of 0.08 C/m² in size and a stiffness at zero field of 34.7 GPa. The static permittivity along that normal is 21.8.", "In a film that its substrate holds in the plane, the transverse coefficient e₃₁,f, which is the charge on its faces for a stretch in the plane, is up to 0.06 C/m² in size, with the film's normal along any direction 50° from c. With that normal, e₃₁,f is +0.06 C/m² for a stretch along (x, y, z) = (−0.65, 0.00, 0.76) if the normal lies between x and z, against +0.03 for one across that. Of the +0.06, 0.00 comes from the electrons with the atoms held, and +0.06 from the atoms' shifts, to which the vibration at 114 cm⁻¹ (40% La, 39% Se and 19% Cu, by kinetic energy) gives +0.35. The harvesting figure e₃₁,f²/ε is under 0.1 GPa.", "In size, the largest longitudinal d is 1.1 pC/N, along any direction 45° from c. The largest voltage coefficient g of a plate with electrodes on its faces, which is d over the free crystal's permittivity, both along its normal, is 6.6 mV m/N, along any direction 40° from c. The largest shear coefficient of any cut is 2.4 pC/N in size, with the field along any direction normal to c, and the shear in a plane that contains the field. The hydrostatic coefficient, which is the polarisation that an equal pressure on all sides gives, is 0.7 pC/N in size. For a field along the polar axis, in whichever sense gives the larger result, the least of the three principal strain coefficients is 0.0 pC/N. That is no further from zero than its error of 0.8 pC/N, so its sign isn't settled."]}, "run_times": {"this_property": ["r²SCAN DFPT Γ-point phonons, permittivity and Born charges with their ground state (16 atoms, 75 k-points, further k-points of its own for the field's response): 89 s on 16 vCPUs (Intel Xeon).", "r²SCAN single point with Berry-phase polarisation, 3 runs (16 atoms, 144 k-points): 19 to 29 s each on 4 vCPUs (AMD EPYC), summing to 74 s.", "r²SCAN single point with Berry-phase polarisation, 2 runs (16 atoms, 144 k-points): 24 to 31 s each on 16 vCPUs (Intel Xeon).", "Together these used 43 vCPU-minutes."]}}